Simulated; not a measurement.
{"formula": "CaY2MgAu4", "space_group": "R-3m", "property": "electric field gradients and quadrupole couplings", "method": {"name": "r²SCAN", "program": "dft", "known_error": "These runs use's own PAW data, which differ from the ground state's."}, "notes": ["The gradients are for atoms at rest. Vzz is the tensor's principal value of largest size. A coupling is the size of eQVzz/h, for the isotope's tabulated quadrupole moment Q (Stone, IAEA, INDC(NDS)-0833, 2021). A site's number counts its element's sites in the structure's order.", "Spin–orbit coupling is left out, which can move the gradients at and beside Au. In our tests it moved some heavy elements' by next to nothing, and Bi's in Bi₂Se₃ by over half."], "caution": "Some of these results are doubtful; see the notes after them.", "values": {"sites": {"Ca": {"Vzz_1e21_V_per_m2": -0.52, "asymmetry": 0.0, "isotope": "43Ca", "quadrupole_coupling_size_MHz": 0.514, "highest_NQR_line_MHz": 0.11}, "Y": {"Vzz_1e21_V_per_m2": 1.72, "asymmetry": 0.0}, "Mg": {"Vzz_1e21_V_per_m2": -0.02}, "Au1": {"Vzz_1e21_V_per_m2": 8.27, "asymmetry": 0.0, "Vzz_axis": "along c (along its bonds to Ca and Y)", "isotope": "197Au", "quadrupole_coupling_size_MHz": 109, "highest_NQR_line_MHz": 54.7}, "Au2": {"Vzz_1e21_V_per_m2": -9.27, "asymmetry": 0.0, "Vzz_axis": "along c (along its bonds to Mg and Y)", "isotope": "197Au", "quadrupole_coupling_size_MHz": 123, "highest_NQR_line_MHz": 61.3}}}, "structure": {"cell": {"a": 4.974, "c": 24.337}, "sites": [["Ca", "3a", 0, 0, 0], ["Y", "6c", 0, 0, 0.2466], ["Mg", "3b", 0, 0, 0.5], ["Au", "6c", 0, 0, 0.1252], ["Au", "6c", 0, 0, 0.3791]], "relaxed_in": "r²SCAN", "starting_structure": "a calculated one from the Alexandria database"}, "ground_state": {"method": "r²SCAN", "program": "dft", "energy_above_hull_meV_per_atom": 29, "magnetic_order": "none"}, "notes_on_the_results": {"notes": ["By Löwdin's projections in the DFT code, Au1's d orbitals hold 9.66 electrons, and dxy + dx²−y² − (dxz + dyz)/2 − dz² is +0.01, with z along the axis of Vzz; Au2's d orbitals hold 9.66 electrons, and dxy + dx²−y² − (dxz + dyz)/2 − dz² is −0.02, with z along the axis of Vzz. These counts move charge from anions to cations, so they compare only between sites with like neighbours, and to about 0.03 electron. A positive imbalance makes Vzz more positive, but uneven p orbitals, which aren't counted, often outweigh it.", "The gradient at Au1 and Au2 is less sure than the known error says. Those of linear gold(I) were 11 to 38% too small, and those of square-planar gold(III) up to 1.9 mm/s off, most of all where the measured one is near zero.", "At Ca, Y and Mg, a coarser mesh of k-points may change the gradient by up to a quarter, or by 0.04 × 10²¹ V/m² where it is small.", "At Mg the asymmetry comes out as 0.00, and 25Mg's coupling and highest NQR line as 0.093 and 0.028 MHz. Only Vzz is given as a value, and it shows only that the gradient is near zero, since in a metal so small a one may be mostly the k-mesh's noise."]}, "run_times": {"this_property": ["r²SCAN single point with electric field gradients (8 atoms, 2,704 k-points): 2.4 min on 4 vCPUs (Intel Xeon).", "r²SCAN single point with electric field gradients on a coarser k-mesh as a check (8 atoms, 1,323 k-points): 30 s on 4 vCPUs (Intel Xeon).", "r²SCAN single point (8 atoms, 500 k-points): 17 s on 4 vCPUs (AMD EPYC).", "Together these used 13 vCPU-minutes."]}}